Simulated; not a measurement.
{"formula": "CdC2O4·3H2O", "space_group": "P-1", "property": "Bader charges", "method": {"name": "r²SCAN+rVV10, with Bader's analysis of the density", "program": "our DFT code", "known_error": "In our tests on over 100 crystals, our DFT code's and VASP's mean charges of an element differed by 0.01 e in the median, and by about 0.3 e at most, in perchlorates, where our DFT code's match a calculation with all the electrons."}, "notes": ["A Bader charge is not an oxidation state: in a salt it's usually smaller, and in an alloy it also counts how the atoms share the space.", "Our own script averages the atoms' charges, and gives any maximum of the density on a bond between two like atoms of a non-metal or metalloid to those atoms.", "The remaining notes are on the crystal's structure and ground state.", "The gap in r²SCAN+rVV10 is typically 20 to 30% too narrow, by our tests."], "structure": {"cell": {"a": 5.98, "b": 6.501, "c": 8.352, "alpha": 74.53, "beta": 73.57, "gamma": 80.72}, "sites": [["Cd", "2i", 0.0497, 0.2978, 0.2049], ["H", "2i", 0.0379, 0.8887, 0.1445], ["H", "2i", 0.2405, 1.0093, 0.5678], ["H", "2i", 0.2815, 0.9023, 0.1683], ["H", "2i", 0.3969, 0.8386, 0.6808], ["H", "2i", 0.388, 0.7619, 0.4148], ["H", "2i", 0.3986, 0.3041, 0.722], ["C", "2i", 0.0592, 0.3961, 0.5486], ["C", "2i", 0.4325, 0.584, 0.9414], ["O", "2i", 0.0875, 0.3937, 0.6928], ["O", "2i", 0.1183, 0.2423, 0.4771], ["O", "2i", 0.1581, -0.0133, 0.1135], ["O", "2i", 0.2215, 0.5566, 0.9622], ["O", "2i", 0.2868, 0.8551, 0.6087], ["O", "2i", 0.4318, 0.7231, 0.3034], ["O", "2i", 0.459, 0.2673, 0.1641]], "relaxed_in": "r²SCAN+rVV10", "starting_structure": "a measured one from the Crystallography Open Database"}, "values": {"mean_charges_e": {"Cd": 1.44, "H": 0.63, "C": 1.76, "O": -1.25}, "mean_basin_volumes_Å3": {"Cd": 14.3, "H": 1.9, "C": 4.7, "O": 16.3}}, "ground_state": {"method": "r²SCAN+rVV10", "program": "our DFT code", "energy_above_hull_meV_per_atom": 37, "magnetic_order": "none"}, "run_times": {"this_property": ["Our DFT code, r²SCAN+rVV10 single point with Bader charges (32 atoms, 140 k-points): 20 s on 16 vCPUs (AMD EPYC)."]}}